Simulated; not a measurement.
{"formula": "Al17O21N3", "space_group": "P1", "property": "point defect", "of": {"defect": "Al on N's site", "site": ["N", "1a", 0.4823, 0.2355, 0.5063]}, "method": {"name": "r²SCAN supercell at one k-point, searched from several starting structures in PBEsol, corrected for its size, and set against HSE06's band edges", "program": "VASP 6.6.1, with our DFT code for the band edges and the permittivity, and pydefect 0.10.1 for the correction"}, "notes": ["The remaining notes are on the crystal's structure and ground state.", "The gap in r²SCAN is typically 20 to 30% too narrow, by our tests."], "caution": "Some of these results are doubtful; see the notes after them.", "structure": {"cell": {"a": 5.656, "b": 7.923, "c": 9.643, "alpha": 66.24, "beta": 73, "gamma": 89.6}, "sites": [["Al", "1a", 0, 0, 0], ["Al", "1a", 0.0035, 0.9971, 0.5058], ["Al", "1a", 0.0824, 0.7012, 0.8335], ["Al", "1a", 0.1705, 0.1707, 0.6706], ["Al", "1a", 0.1809, 0.6571, 0.1637], ["Al", "1a", 0.2632, 0.6252, 0.5082], ["Al", "1a", 0.3358, 0.3366, 0.8489], ["Al", "1a", 0.3517, 0.3309, 0.3306], ["Al", "1a", 0.419, 0.0327, 0.1677], ["Al", "1a", 0.5026, 0.9963, 0.5072], ["Al", "1a", 0.5951, 0.9652, 0.8413], ["Al", "1a", 0.6521, 0.6619, 0.6833], ["Al", "1a", 0.6692, 0.6589, 0.1627], ["Al", "1a", 0.744, 0.3687, 0.505], ["Al", "1a", 0.8243, 0.3295, 0.8465], ["Al", "1a", 0.8287, 0.8228, 0.3447], ["Al", "1a", 0.9233, 0.294, 0.1779], ["O", "1a", 0.0096, 0.2475, 0.0021], ["O", "1a", 0.0145, 0.2391, 0.5029], ["O", "1a", 0.1456, 0.904, 0.1723], ["O", "1a", 0.1682, 0.4164, 0.1891], ["O", "1a", 0.1678, 0.4046, 0.6833], ["O", "1a", 0.1694, 0.9242, 0.6612], ["O", "1a", 0.3206, 0.089, 0.843], ["O", "1a", 0.3272, 0.0814, 0.3427], ["O", "1a", 0.338, 0.5754, 0.8327], ["O", "1a", 0.3429, 0.5828, 0.3256], ["O", "1a", 0.4944, 0.7577, 0.0202], ["O", "1a", 0.504, 0.2407, 0.9958], ["O", "1a", 0.6619, 0.4175, 0.6837], ["O", "1a", 0.6679, 0.4205, 0.1813], ["O", "1a", 0.6804, 0.9111, 0.6662], ["O", "1a", 0.6897, 0.9046, 0.1726], ["O", "1a", 0.8415, 0.0676, 0.3468], ["O", "1a", 0.8399, 0.5764, 0.8219], ["O", "1a", 0.8477, 0.5951, 0.326], ["O", "1a", 0.9982, 0.7589, 0.5003], ["O", "1a", 1.0001, 0.7455, 0.0138], ["N", "1a", 0.4823, 0.2355, 0.5063], ["N", "1a", 0.5239, 0.7585, 0.506], ["N", "1a", 0.8615, 0.0944, 0.8359]], "relaxed_in": "r²SCAN", "starting_structure": "a calculated one from the Materials Project"}, "values": {"host_band_gap_eV": 5.87, "stable_charges": null, "transition_levels": [{"charges": "+3/+2", "above_valence_band_eV": null, "below_conduction_band_eV": null}, {"charges": "+2/0", "above_valence_band_eV": null, "below_conduction_band_eV": null}, {"charges": "0/-1", "above_valence_band_eV": 5.22, "below_conduction_band_eV": 0.65}, {"charges": "-1/-2", "above_valence_band_eV": 5.46, "below_conduction_band_eV": 0.41}], "formation_energy_with_fermi_level_at_valence_band_top_eV": {"+3": null, "+2": null, "+1": 4.0, "0": 8.5, "-1": 13.72, "-2": 19.18}, "formation_energy_with_fermi_level_in_mid_gap_eV": null, "growth_for_these_energies": {"favours_the_defect": "most", "chemical_potentials_from_elements_at_0_K_eV": {"Al": 0.0, "N": -3.26}, "in_equilibrium_with": ["the phases into which the crystal would decompose, in its place", "elemental Al", "solid AlN from the Materials Project"]}, "opposite_growth": {"chemical_potentials_from_elements_at_0_K_eV": {"Al": -2.23, "N": -1.03}, "in_equilibrium_with": ["the phases into which the crystal would decompose, in its place", "N₂ gas at 1000 K and 1 bar", "solid AlN from the Materials Project"], "adds_to_formation_energy_eV": 4.46}, "unpaired_electrons": {"+3": 1, "0": 0, "-1": 1, "-2": 0}, "capture_of_a_carrier": {"charge_before": 0, "captures": "hole", "zero_phonon_line_eV": 4.5, "relaxation_energy_eV": 1.35, "mean_phonon_energy_meV": 67, "huang_rhys_factor": 20.1, "classical_barrier_to_nonradiative_capture_eV": 1.83, "emission_peak_if_radiative_eV": 3.14, "emission_width_at_300_K_eV": 0.76}}, "ground_state": {"method": "r²SCAN", "program": "our DFT code", "energy_above_hull_meV_per_atom": 52, "magnetic_order": "none"}, "notes_on_the_results": {"notes": ["Charges from +4 to −2 were calculated, in a supercell of 82 atoms whose images lie 9.6 Å apart. There, at one mean-value k-point, away from Γ, VASP relaxed 23 defect structures with PBEsol, and then, with r²SCAN, the best at each charge that the defect held. A relaxation stops, often at its first step in the second functional, once it is predicted to gain under 4 meV more in the first or 8 meV in the second, and that gain is counted. One that runs out of steps may have up to 50 meV left. The size correction (after Kumagai and Oba) uses a static permittivity of 8.9 to 9.5 by axis. Of three sites it is on the one that is lowest at a charge of −2, by 1.63 and 1.65 eV in PBEsol. Its other charges were started only there, and on another site its levels may differ.", "Aligned by the mean electrostatic potential, HSE06's valence-band top lies 0.80 eV below r²SCAN's, and its conduction-band bottom 0.07 eV above r²SCAN's, whose gap is 4.99 eV with the supercell's settings. Unless it is said below, a deep level stays put while those edges move, so its depth changes by that edge's shift.", "The level (+2/0) isn't given: a further electron may well be held like the one before it, but this method can't show how deeply. The charge of 0 may not be stable at all, since the state at a charge of +2 may lie lower.", "At a charge of −2, it has 4 Al at 2.22 to 2.38 Å and 1 O at 2.67 Å, where N had 4 Al at 1.82 to 1.92 Å and 1 O at 2.85 Å, and lies 0.8 Å off the site, and one Al atom has moved 1.4 Å away from the defect's site. At a charge of −1, with one unpaired electron and 55% of the atoms' spin on two Al and one O, it has 2 O at 2.23 to 2.64 Å and 4 Al at 2.26 to 2.40 Å, where N had 4 Al at 1.82 to 1.92 Å and 1 O at 2.66 Å, and lies 0.8 Å off the site, and one Al atom has moved 1.4 Å away from the defect's site. At a charge of 0, it has 2 O at 1.98 to 2.24 Å and 3 Al at 2.39 Å, where N had 4 Al at 1.82 to 1.92 Å (of which 1 Al is now 2.54 Å away), and lies 1.0 Å off the site, and one Al atom has moved 1.4 Å away from the defect's site. At a charge of +3, with one unpaired electron and 33% of the atoms' spin on one Al, it has 5 O at 1.92 to 2.08 Å, where N had 4 Al at 1.82 to 1.92 Å (of which 4 Al are now 2.66 to 3.07 Å away), and lies 1.7 Å off the site, and one Al atom has moved 2.7 Å away from the defect's site.", "These energies put the crystal 52 meV per atom above its competing phases of other formulas, so it is taken as level with them, which narrows the chemical potentials' range or fixes them.", "At a charge of 0 the defect can capture a hole from the valence-band top, which frees 4.50 eV. The atoms then move, and give 1.35 eV to phonons, so the emission peaks at 3.14 eV. Of that relaxation, 0.41 eV is the correction for the cell's size, mostly for the ions' polarisation beyond it. The motion and its forces are only those within the cell. By the forces that set off that motion, the phonons' mean energy is 67 meV, and so the Huang–Rhys factor is 20. That makes the band 0.71 eV wide at half its height in the cold, and 0.76 eV at 300 K. The two states' parabolas cross 1.8 eV up, which is the classical barrier to capture without light. Any error in HSE06's gap passes into these energies. This capture is at the level (+1/0), 4.50 eV above the valence-band top and 1.37 eV below the conduction-band bottom. That isn't among the levels above, since the state at a charge of +1 misses being stable by 0.47 eV where it comes nearest. In that state, with one unpaired electron and 50% of the atoms' spin on two Al and one O, it has 2 O at 1.90 to 2.21 Å, where N had 4 Al at 1.82 to 1.92 Å (of which 4 Al are now 2.37 to 2.55 Å away), and lies 1.0 Å off the site, and one Al atom has moved 1.5 Å away from the defect's site. Stiff modes rule the phonons' mean energy, so the Huang–Rhys factor is a lower bound. The hole is taken from its band's edge, though by this method it first traps itself in this crystal, by 1.18 eV, which would lower the zero-phonon line by as much. In our tests in GaN, this method's emission peaks were 0.15 to 0.9 eV too low.", "Where this defect's charge is +4, +3 or +1, an atom has left its site, or a carrier lies some way off, so the defect has no clear centre. The size correction's point charge is then put at whichever of several places, among the defect's parts, makes the correction largest. One point charge describes so extended a defect only roughly, so those energies and their levels are less sure.", "There is only a bound on the energy at a charge of +2, so the levels on either side aren't settled, and nor is the energy in mid-gap. A separate search, for the crystal's doping limits, found this defect lower, with a formation energy at the valence-band top of −8.59 eV at a charge of +6, −7.88 eV at +5 and 24.79 eV at −3, though perhaps on another site. So a stable charge or a level may be missing or wrong here.", "These numbers aren't settled, and are only for information. The charges that came out stable are +3, 0, −1 and −2.", "N₂ and O₂ are taken as no richer than at 1000 K and 1 bar, and all else is at 0 K. With the Fermi level near enough to the valence-band top its energy is below zero, so it would form until it had pushed the Fermi level back. No growth is in equilibrium with so unstable a crystal. Its own atoms' chemical potentials are on average 0.05 eV higher than those that are used, and one element's may be many times that, which would shift the formation energies, but not the levels.", "The size correction reaches 2.8 eV, so the energy at a charge of +3 is less sure. The charge −1 is stable by only 0.12 eV, which is within this method's error, so it may not be stable at all. Only the nearest neighbours are listed, so longer bonds may be left out. HSE06 often makes so wide a gap too narrow, by a few tenths of an eV or, in the widest, by over 2 eV, so levels may lie further from one edge or both than is given, and one just inside the true gap may be missed. The edges' error also passes into the formation energies of charged states, and of those with a shallow or localised carrier.", "At one or more charges, the potentials at the distant atoms, on which the correction for the supercell's size is aligned, disagree among themselves. So that correction is unusually uncertain there, and the values that it's likeliest to spoil aren't given."], "on_the_method": {"known_error": "This sort of defect wasn't checked systematically, but donors' levels deeper than 0.1 eV were 0.4 eV from measured ones on average, and anion vacancies' 0.6 eV; formation energies were 0.5 eV off for Schottky and Frenkel pairs, nearly all in halides, and a like calculation of neutral oxygen vacancies was 0.8 eV off."}}, "run_times": {"this_property": ["Our DFT code, r²SCAN single point (41 atoms, 36 k-points): 31 s on 4 vCPUs (Intel Xeon 6975P-C).", "Our DFT code, HSE06 single point with band energies (41 atoms, 16 k-points, bands at 2 k-points): 3.2 min on 16 vCPUs (AMD EPYC).", "Our DFT code, r²SCAN single point with band energies (41 atoms, 54 k-points, bands at 4 k-points): 38 s on 4 vCPUs (AMD EPYC 9R45).", "Our DFT code, r²SCAN DFPT Γ-point phonons, permittivity and Born charges with their ground state (41 atoms, 36 k-points, further k-points of its own for the field's response): 2.4 min on 16 vCPUs (AMD EPYC).", "pydefect, finite-size charge corrections, 28 runs: 2 to 3 s each on 4 vCPUs, summing to 62 s.", "Its runs, timed or not, include those on the perfect crystal, and any on an element, but not those behind its hull of competing phases."]}}